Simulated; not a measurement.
{"formula": "C8H20N2O2S", "space_group": "C2/c", "property": "effective masses", "method": {"name": "r²SCAN+rVV10 without spin–orbit coupling or phonons, as the bare bands' conductivity masses, averaged over each edge's carriers at 300 K", "program": "The DFT code and BoltzTraP2 26.3.1"}, "notes": ["A carrier's mass is the harmonic mean over directions.", "The distance to the next band is the least at one k-point, among the states within 0.1 eV of the edge.", "A density-of-states mass gives the effective density of states at 300 K, and can lie under the conductivity mass where a band isn't parabolic.", "Values are capped at 50 mₑ. A heavier mass is only rough, and the interpolation's noise can make it far too light.", "The remaining notes are on the crystal's structure and ground state.", "In a crystal of molecules, the gap in r²SCAN+rVV10 was typically 35 to 45% narrower than by G₀W₀ in our tests."], "caution": "Some of these results are doubtful; see the notes after them.", "values": {"electron_mass_mₑ": 1.5, "electron_masses_by_direction_mₑ": {"at 2° from a": 0.96, "along b": 1.6, "at 2° from the normal to the ab plane": 2.9}, "electron_density_of_states_mass_mₑ": 1.6, "effective_density_of_conduction_states_at_300_K_per_cm3": 4.9e+19, "conduction_bottom_at": "Γ", "distance_to_the_next_conduction_band_eV": 0.0, "hole_mass_mₑ": "over 50", "hole_masses_by_direction_mₑ": {"along b": 28, "along a": 42, "normal to the ab plane": "over 50"}, "hole_density_of_states_mass_mₑ": 26, "effective_density_of_valence_states_at_300_K_per_cm3": 3.3e+21, "valence_top_at": "Γ", "distance_to_the_next_valence_band_eV": 0.0}, "structure": {"cell": {"a": 8.045, "b": 6.296, "c": 21.924, "beta": 100.8}, "sites": [["C", "8f", 0.0059, 0.2376, 0.3306], ["C", "8f", 0.0281, 0.0342, 0.9148], ["C", "8f", 0.0582, 0.3535, 0.4419], ["C", "8f", 0.0904, 0.1812, 0.3969], ["H", "8f", 0.0007, 0.0974, 0.3006], ["H", "8f", 0.0775, 0.3635, 0.0575], ["H", "8f", 0.049, 0.1579, 0.8821], ["H", "8f", 0.1076, 0.0284, 0.5849], ["H", "8f", 0.0996, 0.5091, 0.4287], ["H", "8f", 0.1242, 0.2903, 0.1704], ["H", "8f", 0.0927, 0.0803, 0.9613], ["H", "8f", 0.1227, 0.3194, 0.4893], ["H", "8f", 0.2114, 0.3596, 0.2968], ["H", "8f", 0.227, 0.1692, 0.3975], ["O", "8f", 0.1313, 0.3293, 0.7277], ["N", "8f", 0.0993, 0.4108, 0.3069], ["S", "4e", 0, 0.5558, 0.25]], "relaxed_in": "r²SCAN+rVV10", "starting_structure": "a measured one from the Crystallography Open Database"}, "ground_state": {"method": "r²SCAN+rVV10", "program": "dft", "energy_above_hull_meV_per_atom": 117, "magnetic_order": "none"}, "notes_on_the_results": {"notes": ["Holes, whose edge lies at Γ: 28.4 mₑ along b, 41.9 along a and 1500 normal to the ab plane, with a harmonic mean of 50. Their density-of-states mass, with all bands and valleys, is 25.8 mₑ. Two bands meet at the edge, to within 5 meV.", "The remaining notes are on the crystal's structure and ground state.", "Its volume ends 10% smaller than in the measured structure from which it began. The calculation leaves out thermal and zero-point expansion."], "on_the_method": {"known_error": "We have no test on crystals of molecules or on bands as narrow as its holes', whose masses depend strongly on the functional, and whose real carriers often hop as small polarons."}}, "run_times": {"this_property": ["r²SCAN+rVV10 single point with band energies, 6 runs (66 atoms, 21 k-points): from 7 s (bands at 1 k-point) to 2.4 min (bands at 320 k-points) on 16 vCPUs (Intel Xeon), summing to 7.1 min.", "BoltzTraP2, band interpolation and Boltzmann transport (66 atoms, 6 bands, 249 irreducible k-points): 3 s on 4 vCPUs (AMD EPYC).", "Together these used 1.9 vCPU-hours."]}}